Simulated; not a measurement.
{"formula": "RhO(PO4)", "space_group": "C2/c", "property": "plasma frequency and Fermi velocity", "method": {"name": "r²SCAN", "program": "The DFT code and BoltzTraP2 26.3.1", "known_error": "In our tests on 28 metals, its plasma frequencies missed the measured ones by 13% in the median and were mostly too high, most of all in the magnets Fe and FeSn, at 1.7 and 2.6 times the measured."}, "notes": ["BoltzTraP2 interpolated the bands from 923 irreducible k-points. The sums over the Fermi surface are at 300 K, without spin–orbit coupling. The plasma frequency is Drude's, unscreened. All electrons are taken to have one mean free path λ, which isn't calculated. Correlations that make electrons heavier are left out.", "These are the figures of the magnetic order that is given, and can change much with that order.", "The remaining notes are on the crystal's structure and ground state.", "Without a U, r²SCAN can turn an insulating oxide or halide with moments into a metal.", "r²SCAN can give a metal moments that are too large, or that the real one lacks, and can choose the wrong order."], "caution": "The crystal's structure or ground state is in some doubt; see the notes after the results.", "values": {"plasma_frequency_eV": 2.59, "rms_fermi_velocity_1e5_m_per_s": 3.27, "resistivity_times_mean_free_path_1e-16_ohm_m2": 25.9, "lowest_plasma_frequency_eV": 1.15, "highest_plasma_frequency_eV": 4.04, "resistivity_times_mean_free_path_along_best_axis_1e-16_ohm_m2": 11.7, "resistivity_times_mean_free_path_along_worst_axis_1e-16_ohm_m2": 85.4, "spin_polarisation_of_current_percent": -31}, "structure": {"cell": {"a": 6.506, "b": 8.069, "c": 6.95, "beta": 115.47}, "sites": [["Rh", "4a", 0, 0, 0], ["P", "4e", 0, 0.3228, 0.25], ["O", "4e", 0, 0.9196, 0.25], ["O", "8f", 0.1136, 0.2166, 0.1386], ["O", "8f", 0.1809, 0.4347, 0.4155]], "relaxed_in": "r²SCAN", "starting_structure": "a calculated one from the Open Quantum Materials Database"}, "ground_state": {"method": "r²SCAN", "program": "dft", "energy_above_hull_meV_per_atom": 91, "magnetic_order": "ferromagnetic"}, "notes_on_the_results": {"notes": ["The plasma frequency is 4.04 eV along c, 1.56 normal to the bc plane and 1.15 along b, with a root mean square of 2.59.", "The resistivity times λ is 11.7 × 10⁻¹⁶ Ω m² along c, 53.2 normal to the bc plane and 85.4 along b, with a harmonic mean of 25.9.", "The mean plasma frequency is 1.52 eV for the majority spin and 2.09 eV for the minority spin, which add in squares. In these sums the two spins have 0.06 and 0.22 states per eV and atom, with root-mean-square velocities of 4.31 and 2.96 × 10⁵ m/s. With one relaxation time, the current's spin polarisation is 31%, in favour of the minority spin.", "The remaining notes are on the crystal's structure and ground state.", "The ground state leaves out spin–orbit coupling, which is strong on Rh, and can change or remove the moments, and with them the order and any gap."]}, "run_times": {"this_property": ["r²SCAN single point with band energies, 6 runs (14 atoms, 768 k-points, spin-polarised): from 30 s (bands at 149 k-points) to 46 s (bands at 320 k-points) on 16 vCPUs (AMD EPYC), summing to 3.8 min.", "BoltzTraP2, band interpolation and Boltzmann transport, 3 runs (14 atoms, 9 bands): from 3 s (149 irreducible k-points) to 5 s (923 irreducible k-points) on 4 vCPUs (AMD EPYC), summing to 12 s.", "Together these used 61 vCPU-minutes."]}}